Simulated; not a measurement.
{"formula": "Cu5RhBr12", "space_group": "C2/m", "property": "Bader charges", "method": {"name": "r²SCAN+U+rVV10 (U = 3 eV on Cu), with Bader's analysis of the density", "program": "our DFT code", "known_error": "In our tests on over 100 crystals, our DFT code's and VASP's mean charges of an element differed by 0.01 e in the median, and by about 0.3 e at most, in perchlorates, where our DFT code's match a calculation with all the electrons."}, "notes": ["Sites are numbered by element in the order of the structure's list, and are given only where an element's atoms differ by 0.05 e or more.", "A Bader charge is not an oxidation state: in a salt it's usually smaller, and in an alloy it also counts how the atoms share the space.", "Our own script averages the atoms' charges, and gives any maximum of the density on a bond between two like atoms of a non-metal or metalloid to those atoms.", "Electrons between the atoms, as in an electride, count as an atom's unless the density has a maximum there.", "The remaining notes are on the crystal's structure and ground state.", "r²SCAN+U+rVV10 can choose the wrong magnetic order, or give one to a crystal that really has none."], "caution": "The crystal's structure or ground state is in some doubt; see the notes after the results.", "values": {"mean_charges_e": {"Cu": 0.77, "Rh": 0.72, "Br": -0.38}, "charges_of_unlike_sites_e": {"Cu1": 0.81, "Cu2": 0.81, "Cu3": 0.7, "Br1": -0.33, "Br2": -0.42, "Br3": -0.35, "Br4": -0.42}, "mean_basin_volumes_Å3": {"Cu": 12.2, "Rh": 14.4, "Br": 30.3}}, "structure": {"cell": {"a": 6.77, "b": 10.673, "c": 12.433, "beta": 102.7}, "sites": [["Cu", "2a", 0, 0, 0], ["Cu", "4g", 0, 0.3331, 0], ["Cu", "4h", 0, 0.1698, 0.5], ["Rh", "2d", 0, 0.5, 0.5], ["Br", "4i", 0.1403, 0, 0.3943], ["Br", "4i", 0.3309, 0, 0.8793], ["Br", "8j", 0.0879, 0.3356, 0.3777], ["Br", "8j", 0.1672, 0.1667, 0.1213]], "relaxed_in": "r²SCAN+U+rVV10 (U = 3 eV on Cu)", "starting_structure": "a calculated one from the Alexandria database"}, "ground_state": {"method": "r²SCAN+U+rVV10", "program": "our DFT code", "energy_above_hull_meV_per_atom": 15, "magnetic_order": "ferromagnetic", "kind_of_order_is_decided_in_this_method": false}, "notes_on_the_results": {"notes": ["The remaining notes are on the crystal's structure and ground state.", "The crystal's relaxation moved far from the starting structure.", "The magnetic order is undecided, since the lowest states are too close to rank with confidence.", "The crystal comes out as a metal with its U, which suits insulators: a U favours moments, and an order of charges or orbitals that would open a gap can be missed."]}, "run_times": {"this_property": ["Our DFT code, r²SCAN+U+rVV10 single point with Bader charges (18 atoms, 256 k-points, spin-polarised): 5.0 min on 16 vCPUs (Intel Xeon)."]}}